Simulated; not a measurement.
{"formula": "Sr2Ta2O7", "space_group": "Fd-3m", "property": "Seebeck coefficient against doping and temperature", "of": {"carriers": "holes"}, "method": {"name": "Boltzmann equation at a constant relaxation time, on r²SCAN's bands with spin–orbit coupling", "program": "The DFT code and BoltzTraP2 26.3.1", "known_error": "In our only tests with gaps over 1 eV in r²SCAN, on three oxides and TiCoSb, whose gaps reach 2.2 eV, it fell short of all 14 measured coefficients, typically by a third."}, "notes": ["BoltzTraP2 interpolated the bands from 27 k-points that symmetry leaves distinct, and misses further points near the edges by about 1 meV.", "Each mass is that of one parabolic band with as many holes and the same conductivity or Seebeck coefficient.", "While one sign of carrier conducts, the coefficient depends on how the relaxation time changes with energy, and not on its length. The second set of values has scattering in proportion to the density of states, which in doped crystals missed measurements by more, nearly always falling short, and sometimes had the wrong sign.", "Doping only moves the Fermi level in the static crystal's bands, which is crude at 10²¹ per cm³. Phonon drag and polarons are left out, and whether the crystal can be so doped or so heated isn't calculated.", "The remaining notes are on the crystal's structure and ground state.", "The gap in r²SCAN is typically 20 to 30% too narrow, by our tests."], "caution": "Some of these results are doubtful; see the notes after them.", "values": {"net_doping_per_cm3": [1e+18, 1e+19, 1e+20, 1e+21], "seebeck_coefficient_microvolt_per_K": {"300 K": [665, 467, 275, 111], "600 K": [758, 560, 363, 174], "900 K": [799, 601, 403, 207]}, "seebeck_coefficient_with_scattering_by_density_of_states_microvolt_per_K": {"300 K": [572, 376, 196, 59], "600 K": [688, 490, 295, 120], "900 K": [759, 561, 364, 183]}, "conductivity_over_relaxation_time_1e18_per_ohm_m_s": {"300 K": [0.014, 0.14, 1.3, 12], "600 K": [0.011, 0.11, 1.1, 10], "900 K": [0.0091, 0.091, 0.9, 8.4]}, "fermi_level_below_the_valence_band_top_eV": {"300 K": [-0.12, -0.06, 0.0, 0.09], "600 K": [-0.32, -0.2, -0.08, 0.06], "900 K": [-0.54, -0.37, -0.19, 0.01]}, "conductivity_mass_in_electron_masses": {"300 K": [2.1, 2.1, 2.1, 2.3], "600 K": [2.5, 2.5, 2.5, 2.8], "900 K": [3.1, 3.1, 3.1, 3.4]}, "seebeck_mass_in_electron_masses": {"300 K": [3.8, 3.8, 3.9, 4.1], "600 K": [3.9, 3.9, 3.9, 3.8], "900 K": [3.6, 3.6, 3.5, 3.4]}, "highest_power_factor_over_relaxation_time_1e10_W_per_m_K2_s": {"300 K": 16, "600 K": 31, "900 K": 36}, "doping_at_that_power_factor_per_cm3": {"300 K": 7e+20, "600 K": 1e+21, "900 K": 1e+21}, "seebeck_coefficient_at_that_power_factor_microvolt_per_K": {"300 K": 134, "600 K": 174, "900 K": 207}, "gap_of_these_bands_eV": 2.01}, "structure": {"origin_choice": 2, "cell": {"a": 10.64}, "sites": [["Sr", "16c", 0, 0, 0], ["Ta", "16d", 0.5, 0.5, 0.5], ["O", "8a", 0.125, 0.125, 0.125], ["O", "48f", 0.4378, 0.125, 0.125]], "relaxed_in": "r²SCAN", "starting_structure": "a guess, made by putting other elements into another crystal's structure, and relaxing or resizing it with learned potentials"}, "ground_state": {"method": "r²SCAN", "program": "dft", "energy_above_hull_meV_per_atom": 56, "magnetic_order": "none"}, "notes_on_the_results": {"notes": ["The bands have a gap of 2.01 eV, against a gap of 2.07 eV without spin–orbit coupling.", "Within 0.3 eV of their top, the valence bands have maxima at Γ (one valley) and at Γ (one valley, shared by 2 bands, 0.02 eV lower).", "The highest power factor is sought among the dopings of 10¹⁷ to 10²¹ per cm³ that give the coefficient the carriers' own sign, and leave the Fermi level within 0.5 eV of the gap. At 600 and 900 K it is still rising at one of those limits.", "The remaining notes are on the crystal's structure and ground state.", "The crystal lies 56 meV per atom above another structure of this formula, one from the Materials Project in space group Cmc2_1."]}, "run_times": {"this_property": ["r²SCAN+SOC single point with band energies, 3 runs (22 atoms, 3×3×3 k-mesh): from 9 s (bands at 2 k-points) to 22 s (bands at 35 k-points) on 16 vCPUs (Intel Xeon), summing to 50 s.", "BoltzTraP2, band interpolation and Boltzmann transport (22 atoms, 12 bands, 27 irreducible k-points): 5 s on 4 vCPUs (AMD EPYC).", "BoltzTraP2, band interpolation and search for valleys (22 atoms, 12 bands, 27 irreducible k-points): 3 s on 4 vCPUs (AMD EPYC).", "Together these used 14 vCPU-minutes."]}}